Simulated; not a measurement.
{"formula": "GeS2", "space_group": "Fdd2", "property": "point defect", "of": {"defect": "Sb on Ge's site", "site": ["Ge", "16b", 0.1243, 0.1124, 0.2664]}, "method": {"name": "r²SCAN+rVV10 supercell at one k-point, searched from several starting structures in PBEsol, corrected for its size, and set against HSE06's band edges", "program": "VASP 6.6.1, with our DFT code for the band edges and the permittivity, and pydefect 0.10.1 for the correction"}, "notes": ["Charges from +1 to −1 were calculated, in a supercell of 54 atoms whose images lie 11.8 Å apart. There, at one mean-value k-point, away from Γ, VASP relaxed twelve defect structures with PBEsol, and then, with r²SCAN+rVV10, the best at each charge that the defect held. A relaxation stops, often at its first step in the second functional, once it is predicted to gain under 4 meV more in the first or 8 meV in the second, and that gain is counted. One that runs out of steps may have up to 50 meV left. The size correction (after Kumagai and Oba) uses a static permittivity of 5.3 to 8.5 by axis. Of two sites it is on the one that is lowest at a charge of +1, by 0.03 eV in PBEsol. Its other charges were started only there, and on another site its levels may differ.", "The remaining notes are on the crystal's structure and ground state.", "The gap in r²SCAN+rVV10 is typically 20 to 30% too narrow, by our tests."], "caution": "Some of these results are doubtful; see the notes after them.", "structure": {"cell": {"a": 11.762, "b": 22.524, "c": 6.885}, "sites": [["Ge", "8a", 0, 0, 0], ["Ge", "16b", 0.1243, 0.1124, 0.2664], ["S", "16b", 0.0497, 0.4258, 0.3032], ["S", "16b", 0.0595, 0.3716, 0.8175], ["S", "16b", 0.0908, 0.2712, 0.4115]], "relaxed_in": "r²SCAN+rVV10", "starting_structure": "a calculated one from the Materials Project"}, "values": {"host_band_gap_eV": 3.53, "stable_charges": [1, 0, -1], "transition_levels": [{"charges": "+1/0", "above_valence_band_eV": 1.7, "below_conduction_band_eV": 1.83}, {"charges": "0/-1", "above_valence_band_eV": 2.08, "below_conduction_band_eV": 1.45}], "formation_energy_with_fermi_level_at_valence_band_top_eV": {"+1": -0.39, "0": 1.31, "-1": 3.38}, "formation_energy_with_fermi_level_in_mid_gap_eV": 1.31, "growth_for_these_energies": {"favours_the_defect": "most", "chemical_potentials_from_elements_at_0_K_eV": {"Sb": -0.8, "Ge": -1.18}, "in_equilibrium_with": ["elemental S", "solid Sb₂S₃ from the Materials Project"]}, "unpaired_electrons": {"+1": 0, "0": 1, "-1": 0}, "capture_of_a_carrier": {"charge_before": 1, "captures": "electron", "zero_phonon_line_eV": 1.83, "relaxation_energy_eV": 0.7, "mean_phonon_energy_meV": 29, "huang_rhys_factor": null, "classical_barrier_to_nonradiative_capture_eV": 0.45, "emission_peak_if_radiative_eV": 1.13, "emission_width_at_300_K_eV": 0.47}}, "ground_state": {"method": "r²SCAN+rVV10", "program": "our DFT code", "energy_above_hull_meV_per_atom": 6, "magnetic_order": "none"}, "notes_on_the_results": {"notes": ["Aligned by the mean electrostatic potential, HSE06's valence-band top lies 0.46 eV below r²SCAN+rVV10's, and its conduction-band bottom 0.31 eV above r²SCAN+rVV10's, whose gap is 2.75 eV with the supercell's settings. Unless it is said below, a deep level stays put while those edges move, so its depth changes by that edge's shift.", "At a charge of +1, it has 4 S at 2.39 to 2.43 Å, where Ge had 4 S at 2.22 Å, and one S atom has moved 1.0 Å off its site. At a charge of 0, with one unpaired electron and 78% of the atoms' spin on two S and one Sb, it has 4 S at 2.45 to 2.58 Å, where Ge had 4 S at 2.22 Å, and lies 0.4 Å off the site, and one S atom has moved 1.0 Å off its site. At a charge of −1, it has 4 S at 2.52 to 2.82 Å, where Ge had 4 S at 2.22 Å, and lies 0.8 Å off the site, and 2 S atoms have moved 0.9 to 1.1 Å off their sites.", "At a charge of +1 the defect can capture an electron from the conduction-band bottom, which frees 1.83 eV. The atoms then move, by 12.0 amu^½ Å in mass-weighted distance, and give 0.70 eV to phonons, so the emission peaks at 1.13 eV. Of that relaxation, 0.10 eV is the correction for the cell's size, mostly for the ions' polarisation beyond it. The motion and its forces are only those within the cell. By the forces that set off that motion, the phonons' mean energy is 29 meV, and so the Huang–Rhys factor is 24. That makes the band 0.34 eV wide at half its height in the cold, and 0.47 eV at 300 K. The two states' parabolas cross 0.45 eV up, which is the classical barrier to capture without light. Any error in HSE06's gap passes into these energies. Stiff modes rule the phonons' mean energy, and far softer ones the atoms' motion, so that Huang–Rhys factor can't be trusted. The electron is taken from its band's edge, though by this method it first traps itself in this crystal, by 0.39 eV, which would lower the zero-phonon line by as much. In our tests in GaN, this method's emission peaks were 0.15 to 0.9 eV too low.", "At a charge of −1 at least one starting structure didn't settle, or rearranged the whole cell, and is left out.", "With the Fermi level less than 0.39 eV above the valence-band top, or less than 0.14 eV below the conduction-band bottom, its energy is below zero, so it would form until it had pushed the Fermi level back.", "Only the nearest neighbours are listed, so longer bonds may be left out. HSE06 often makes so wide a gap too narrow, by a few tenths of an eV or, in the widest, by over 2 eV, so levels may lie further from one edge or both than is given, and one just inside the true gap may be missed. The edges' error also passes into the formation energies of charged states, and of those with a shallow or localised carrier.", "The remaining notes are on the crystal's structure and ground state.", "The crystal's relaxation began in space group Pc with 36 atoms in the primitive cell, and ended within 0.03 Å of the higher symmetry of space group Fdd2.", "The crystal lies 6 meV per atom above another structure of this formula, a measured one (COD 1528803) in space group I-42d."], "on_the_method": {"known_error": "Twenty donors' levels were 0.15 eV from measured ones on average, but the seven deeper than 0.1 eV were 0.4 off and the worst 1.4; formation energies were 0.5 eV off for Schottky and Frenkel pairs, nearly all in halides, and a like calculation of neutral oxygen vacancies was 0.8 eV off."}}, "run_times": {"this_property": ["Our DFT code, r²SCAN single point, 2 runs (18 atoms): 14 s (20 k-points) and 30 s (96 k-points) on 4 vCPUs (AMD EPYC).", "Our DFT code, r²SCAN single point with band energies, 2 runs (18 atoms, 20 k-points): 13 s (bands at 37 k-points) and 17 s (bands at 55 k-points) on 16 vCPUs (AMD EPYC).", "Our DFT code, r²SCAN single point with band energies (18 atoms, 20 k-points, bands at 20 k-points): 24 s on 4 vCPUs (AMD EPYC).", "Our DFT code, HSE06 single point with band energies (18 atoms, 20 k-points, bands at 6 k-points): 32 min on 16 vCPUs (AMD EPYC).", "Our DFT code, r²SCAN single point with band energies (18 atoms, 63 k-points, bands at 4 k-points): 20 s on 4 vCPUs (AMD EPYC).", "Our DFT code, r²SCAN DFPT Γ-point phonons, permittivity and Born charges with their ground state (18 atoms, 32 k-points, further k-points of its own for the field's response): 71 s on 16 vCPUs (AMD EPYC).", "pydefect, finite-size charge corrections, 12 runs: 2 to 3 s each on 4 vCPUs (Intel Xeon), summing to 25 s.", "Its runs, timed or not, include those on the perfect crystal, and any on an element, but not those behind its hull of competing phases."]}}